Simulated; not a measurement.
{"formula": "W3Se2S4", "space_group": "P3m1", "property": "infrared spectrum", "method": {"name": "r²SCAN+rVV10, from the harmonic vibrations at Γ and the Born charges, with the response to a field in r²SCAN", "program": "dft", "known_error": "In our tests of r²SCAN on 200 measured infrared and Raman lines of 41 crystals, half of the frequencies were within 1.6% and nine in ten within 7%, soft ones worst, but no intensity was compared with a measurement."}, "notes": ["By symmetry, the optical modes are 8A1 + 8E, seen in both Raman and infrared spectra.", "Only a few kinds of bond are examined in naming a mode's motion, so it may also stretch others.", "The lines are at their harmonic, transverse frequencies. Stability away from Γ wasn't calculated. Intensities are areas, averaged over directions and for a mole of the formula as it's written. A relative one has the largest as 100. Brackets give the direction of the field that is absorbed. Only the main shares of the kinetic energy are given.", "The values leave out spin–orbit coupling.", "The remaining notes are on the crystal's structure and ground state.", "With spin–orbit coupling a gap in r²SCAN+rVV10 is usually too narrow, so it needn't be nearer the real one than the gap without."], "caution": "Some of these results are doubtful; see the notes after them.", "structure": {"cell": {"a": 3.21, "c": 19.662}, "sites": [["W", "1a", 0, 0, 0], ["W", "1a", 0, 0, 0.3569], ["W", "1b", "1/3", "2/3", 0.6729], ["Se", "1b", "1/3", "2/3", 0.0864], ["Se", "1b", "1/3", "2/3", 0.9136], ["S", "1a", 0, 0, 0.5941], ["S", "1a", 0, 0, 0.7517], ["S", "1b", "1/3", "2/3", 0.2781], ["S", "1b", "1/3", "2/3", 0.4357]], "relaxed_in": "r²SCAN+rVV10", "starting_structure": "a calculated one from the Alexandria database"}, "values": {"infrared_active_lines": 16, "strongest_line_cm-1": 253, "its_intensity_km_per_mol": 30.4, "total_intensity_km_per_mol": 47.6, "highest_polar_longitudinal_frequency_cm-1": 435, "lines": [{"frequency_cm-1": 4, "symmetry": "E (⊥ c)", "relative_intensity": 0, "raman_active": true, "kinetic_energy": "W 65%, Se 21%"}, {"frequency_cm-1": 21, "symmetry": "E (⊥ c)", "relative_intensity": 0, "raman_active": true, "kinetic_energy": "W 72%, S 22%"}, {"frequency_cm-1": 31, "symmetry": "A1 (∥ c)", "relative_intensity": 0, "raman_active": true, "kinetic_energy": "W 64%, Se 25%"}, {"frequency_cm-1": 37, "symmetry": "A1 (∥ c)", "relative_intensity": 0, "raman_active": true, "kinetic_energy": "W 74%, S 24%"}, {"frequency_cm-1": 177, "symmetry": "E (⊥ c)", "relative_intensity": 0, "raman_active": true, "kinetic_energy": "Se 100%", "motion": "stretches W–Se"}, {"frequency_cm-1": 253, "symmetry": "E (⊥ c)", "relative_intensity": 100, "raman_active": true, "kinetic_energy": "Se 54%, W 46%", "motion": "stretches W–Se"}, {"frequency_cm-1": 255, "symmetry": "A1 (∥ c)", "relative_intensity": 0, "raman_active": true, "kinetic_energy": "Se 100%", "motion": "stretches W–Se"}, {"frequency_cm-1": 292, "symmetry": "E (⊥ c)", "relative_intensity": 0, "raman_active": true, "kinetic_energy": "S 100%", "motion": "stretches W–S"}, {"frequency_cm-1": 293, "symmetry": "E (⊥ c)", "relative_intensity": 0, "raman_active": true, "kinetic_energy": "S 100%", "motion": "stretches W–S"}, {"frequency_cm-1": 317, "symmetry": "A1 (∥ c)", "relative_intensity": 6, "raman_active": true, "kinetic_energy": "Se 54%, W 46%", "motion": "stretches W–Se"}, {"frequency_cm-1": 350, "symmetry": "E (⊥ c)", "relative_intensity": 38, "raman_active": true, "kinetic_energy": "S 74%, W 26%", "motion": "stretches W–S"}, {"frequency_cm-1": 350, "symmetry": "E (⊥ c)", "relative_intensity": 0, "raman_active": true, "kinetic_energy": "S 74%, W 26%", "motion": "stretches W–S"}, {"frequency_cm-1": 420, "symmetry": "A1 (∥ c)", "relative_intensity": 0, "raman_active": true, "kinetic_energy": "S 100%", "motion": "stretches W–S"}, {"frequency_cm-1": 423, "symmetry": "A1 (∥ c)", "relative_intensity": 0, "raman_active": true, "kinetic_energy": "S 100%", "motion": "stretches W–S"}, {"frequency_cm-1": 432, "symmetry": "A1 (∥ c)", "relative_intensity": 13, "raman_active": true, "kinetic_energy": "S 75%, W 25%", "motion": "stretches W–S"}, {"frequency_cm-1": 435, "symmetry": "A1 (∥ c)", "relative_intensity": 0, "raman_active": true, "kinetic_energy": "S 75%, W 25%", "motion": "stretches W–S"}]}, "ground_state": {"method": "r²SCAN+rVV10", "program": "dft", "energy_above_hull_meV_per_atom": 20, "magnetic_order": "none"}, "notes_on_the_results": {"notes": ["The Born charges, as means over directions and each element's atoms, are −0.53 for W, 0.45 for Se and 0.18 for S. A line's dipole needn't follow from the mean Born charges, since their principal values run from −1.15 to −0.27 for W.", "The lowest vibration at Γ, at 4 cm⁻¹, is too near zero to tell whether the crystal would distort.", "In this method a strain lowers the structure's energy, so it is mechanically unstable, and these values are for it undistorted.", "The remaining notes are on the crystal's structure and ground state.", "At its size, the gap in r²SCAN+rVV10 is typically 20 to 40% too narrow, by our tests, and can be under half the real one."]}, "run_times": {"this_property": ["r²SCAN+rVV10 finite-difference Γ-point phonons with their ground state (9 atoms, 200 k-points): 80 s on 16 vCPUs (AMD EPYC).", "r²SCAN DFPT permittivity and Born charges with their ground state (9 atoms, 200 k-points, further k-points of its own for the field's response): 30 s on 16 vCPUs (AMD EPYC).", "Together these used 29 vCPU-minutes."]}}